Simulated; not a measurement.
{"formula": "BeSiAs2", "space_group": "I-42d", "property": "surface energy and band edges", "of": {"face": "(1 0 1)", "termination": "half a plane of As, with Be at 0.60 Å beneath it as cut"}, "method": {"name": "r²SCAN on a slab, with HSE06 for the band edges that are marked so", "program": "dft", "known_error": "In our tests on ten faces, ionisation energies were on average 0.4 eV off in HSE06 and 0.8 in r²SCAN, and up to 1.1 and 1.7 too low (MgO), and seven faces' affinities 0.3 and 0.4 eV off on average, and up to 0.9 and 1.2; the surface energy is untested."}, "notes": ["The band edges are the crystal's own, and leave out the face's states in the gap.", "The cut leaves half of one plane on each side, and a face that ends in a whole plane can have very different values.", "The cut breaks 9.4 Be–As (2.26 Å) and 3.1 Si–As (2.36 Å) bonds per nm², for the two new faces together.", "The slab is bare and stoichiometric. A learned potential (PET-OMat) chose its cut and starting positions, from which r²SCAN relaxed it, with its middle held. A reconstruction may have been missed.", "The remaining notes are on the crystal's structure and ground state.", "The gap in r²SCAN is typically 20 to 30% too narrow, by our tests."], "caution": "Some of these results are doubtful; see the notes after them.", "structure": {"cell": {"a": 5.334, "c": 10.646}, "sites": [["Be", "4a", 0, 0, 0], ["Si", "4b", 0, 0, 0.5], ["As", "8d", 0.2331, 0.25, 0.125]], "relaxed_in": "r²SCAN", "starting_structure": "a calculated one from the Materials Project", "slab": {"atoms": 80, "thickness_A": 23.8, "surface_cell": {"a": 5.33, "b": 11.91, "gamma": 90.0}}}, "values": {"surface_energy_J_per_m2": 1.17, "ionisation_energy_eV": 4.9, "electron_affinity_eV": 3.58, "ionisation_energy_hse06_eV": 5.08, "electron_affinity_hse06_eV": 3.42, "gap_at_face_eV": 0.72, "empty_surface_states_below_conduction_bottom_eV": 0.61, "tensile_surface_stress_averaged_over_directions_N_per_m": 2.8, "outer_atoms_move_out_from_slab_middle_A": {"As": -0.14}}, "ground_state": {"method": "r²SCAN", "program": "dft", "energy_above_hull_meV_per_atom": 0, "magnetic_order": "none"}, "notes_on_the_results": {"notes": ["Relaxing forms new Be–Si bonds of 2.37 Å.", "It moves Be atoms by up to 1.2 Å, so the values are of a face that has rearranged, and may no longer end as it was cut.", "Another cut of this face gives 1.31 J/m², as the mean of its two sides.", "Another cut of this face gives 1.15 J/m², as the mean of its two sides."]}, "run_times": {"this_property": ["The learned potential PET-OMat, first guess at the structure, which DFT may not use (8 atoms): 8 s on 4 vCPUs (AMD EPYC).", "The learned potential PET-OMat, screening and relaxations of candidate slabs, 3 runs (at most 128 atoms): from 39 s (1 face) to 3.1 min (13 faces) on 16 vCPUs, summing to 4.7 min.", "r²SCAN relaxation in a fixed cell, 11 runs (cell with vacuum): from 18 s (24 atoms, 9 k-points, 5 steps) to 2.2 min (80 atoms, 12 k-points, 6 steps) on 16 vCPUs (AMD EPYC), summing to 11 min.", "r²SCAN single point, 24 runs: from 12 s (16 atoms, 126 k-points) to 3.8 min (80 atoms, 54 k-points, cell with vacuum) on 16 vCPUs (AMD EPYC), summing to 21 min.", "r²SCAN single point, 7 runs: from 12 s (8 atoms, 96 k-points) to 2.6 min (8 atoms, 1,386 k-points) on 4 vCPUs, summing to 5.5 min.", "r²SCAN single point with band energies, 4 runs (cell with vacuum): from 61 s (40 atoms, 25 k-points, bands at 20 k-points) to 2.4 min (80 atoms, 18 k-points, bands at 18 k-points) on 16 vCPUs (AMD EPYC), summing to 7.2 min.", "r²SCAN single point with band energies, 2 runs (8 atoms, bands at 1 k-point): 6 s (75 k-points) and 9 s (5×5×5 k-mesh) on 4 vCPUs.", "HSE06 single point with band energies (8 atoms, 5×5×5 k-mesh, bands at 2 k-points): 26 s on 16 vCPUs (AMD EPYC).", "HSE06 single point, 5 runs (cell with vacuum): from 4.8 min (24 atoms, 9 k-points) to 22 min (48 atoms, 6 k-points) on 16 vCPUs (AMD EPYC), summing to 62 min.", "Together these used 29 vCPU-hours.", "These runs were for 6 cuts of its faces together."]}}